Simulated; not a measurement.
{"material": "Fm-3m PrH₂(110) on I-43d Cu₁₅Si₄(110)", "family": "joints between two conductors", "design": {"substrate": "Cu15Si4", "film": "PrH2", "fit": 1}, "method": "One abrupt interface between two stoichiometric slabs in vacuum, at 0 K, with the film strained to the substrate. Indices are on the axes of each space group's standard setting. Each crystal was relaxed beforehand in r²SCAN+rVV10 in VASP. The learned potential PET-MAD ranked its faces and endings, and with D3 chose the arrangement, and but for magnetic metals and some other magnets set the film's thinning and inner displacements and each slab's far face, which DFT holds as they are. r²SCAN+rVV10 in our DFT code (PAW, 480 eV, dipole correction) relaxed up to 6 Å on each side of the interface, and the same atoms of each slab alone, for up to three pairs of endings. The values are those of the pair with the highest work of separation less the cost of its two cuts, which is the potential's less what the bare slabs gain in DFT.", "check_against_measurements": {"summary": "The works were compared with published values for 30 pairs. The 6 pairs of solid elements, whose values rest on estimated surface energies, were 0.27 J/m² off (root mean square), but the 24 of a metal on a carbide, nitride or boride, mostly measured as liquid drops and then raised by 28% (the median by which the solid metals' calculated surface energies exceed their liquids' measured surface tensions), were 1.3 J/m² too high on average, and their differences hardly beat predicting none (1.15 against 1.26 J/m²). The work functions of 41 faces, nearly all of elements, were 0.31 eV off, and 0.11 eV too low on average. Works between other compounds, and the distance, are unchecked. About a fifth of the library was added after this comparison: most of its magnets, ordered alloys and semimetals, every crystal of over 24 atoms, and those with Pr, Nd or a noble gas.", "properties": {"work of separation": {"bar": "missed, with an error in a change of 1.18 J/m², against a bar of 0.45 and 1.44 for predicting no change", "least_change_taken_as_resolved": "1.45 J/m²"}, "contact potential": {"bar": "missed, with an error in a change of 0.41 eV, against a bar of 0.30 and 0.82 for predicting no change", "least_change_taken_as_resolved": "0.45 eV"}}}, "warnings": ["The 4f electrons of Pr are held in the core, as for a trivalent atom, by pslibrary's PAW files with an added f projector that was set by agreement with VASP.", "Only those faces of Cu₁₅Si₄ that have small cells were tried, so it may have one of lower energy.", "Nothing tests how far the two crystals would react in time, or whether this interface could be grown. Other faces, endings or oxygen contents can give very different values."], "caution": "Some of these results are doubtful; see the notes after them.", "substrate": {"formula": "Cu15Si4", "space_group": "I-43d", "lattice_lengths_A": [9.591, 9.591, 9.591], "face": "(110)", "cells_in_the_ending": 1, "outer_planes_before_relaxing": "Cu₂, Cu₂ at 0.4 Å, Cu at 0.7 Å, Cu₃ at 1.1 Å", "on_the_relaxed_bare_face": "each element's outermost atom lies at a depth of 0.0 Å for Cu and 1.2 Å for Si", "bare_work_function_eV": 4.42}, "film": {"formula": "PrH2", "space_group": "Fm-3m", "lattice_lengths_A": [5.542, 5.542, 5.542], "face": "(110)", "cells_in_the_ending": 1, "outer_planes_before_relaxing": "PrH₂, PrH₂ at 2.0 Å", "on_the_relaxed_bare_face": "each element's outermost atom lies at a depth of 0.0 Å for H and 0.2 Å for Pr", "note": "The lattice lengths are the unstrained crystal's, and the bare levels the strained film's.", "bare_work_function_eV": 1.86}, "fit": "6 cells of PrH₂(110) on 2 of Cu₁₅Si₄(110), with [1-1-1] along [001], in 130.1 Å² and 260 atoms; the film is strained by −0.1% and −0.1% in the plane and +0.1% along its normal", "values": {"work_of_separation_J_per_m2": 2.13, "shortest_distance_across_A": 1.65, "contact_potential_eV": -2.56}, "standard_errors": {}, "definitions": {"work_of_separation_J_per_m2": "The energy to part the interface into two relaxed slabs, with the film still strained.", "shortest_distance_across_A": "The shortest distance between an atom of the substrate and one of the film.", "contact_potential_eV": "The film's work function less the substrate's, on the bare faces that join."}, "search": ["the learned potential PET-MAD, with D3's dispersion, relaxed 48 placings of 3 pairs of endings, and has a work of separation of 2.26 J/m² for this one", "Cu₁₅Si₄ ends, before relaxing and in one cell of its face, in Cu₂, Cu₂ at 0.4 Å, Cu at 0.7 Å, Cu₃ at 1.1 Å", "PrH₂ ends, before relaxing and in one cell of its face, in PrH₂, PrH₂ at 2.0 Å", "the potential has no spin, and was given La in place of Pr"], "other_endings": ["in the same DFT with Cu₁₅Si₄ ending in Cu, Cu₃ at 0.5 Å, Cu₂Si at 0.9 Å, Si₂ at 1.4 Å (the cut goes through a plane of Cu₂, and leaves it partly filled, with Cu), which ranks 0.20 J/m² behind: contact potential −2.62 eV and work of separation 1.96 J/m², with a bare work function of 4.48 eV for Cu₁₅Si₄ and H–Cu nearest across (its joined cell's furthest atom, of Cu, moved 2.36 Å; less sure, for a rearranged joined cell)", "in the same DFT with Cu₁₅Si₄ ending in Cu₃, Cu₂Si at 0.5 Å, Si₂ at 1.0 Å, Cu₂Si at 1.5 Å, which ranks 0.37 J/m² behind: contact potential −2.75 eV and work of separation 1.76 J/m², with a bare work function of 4.61 eV for Cu₁₅Si₄ and H–Cu nearest across (its joined cell's furthest atom, of H, moved 0.61 Å)"], "bonding": "shortest distance across 1.65 Å (H–Cu, the film's atom first); contacts within 1.17 times their covalent radii and 0.7 Å of both atoms' shortest: H–Cu 10.0 per nm² at 1.65–1.79 Å, Pr–Cu 9.2 per nm² at 2.91–3.44 Å, Pr–Si 2.3 per nm² at 3.03–3.45 Å", "structure": {"cell_A": [[5.538, 7.831, 0.0], [-11.075, 7.831, 0.0], [0.0, 0.0, 38.4]], "symbols": "Cu Cu Cu Si Cu Cu Si Si Cu Cu Si Cu Cu Cu Cu Cu Cu Cu Cu Cu Cu Cu Si Cu Cu Si Si Cu Cu Si Cu Cu Cu Cu Cu Cu Cu Cu Cu Cu Cu Si Cu Cu Si Si Cu Cu Si Cu Cu Cu Cu Cu Cu Cu Cu Cu Cu Cu Si Cu Cu Si Si Cu Cu Si Cu Cu Cu Cu Cu Cu Cu Cu Cu Cu Cu Si Cu Cu Si Si Cu Cu Si Cu Cu Cu Cu Cu Cu Cu Cu Cu Cu Cu Si Cu Cu Si Si Cu Cu Si Cu Cu Cu Cu Cu Cu Cu Cu Cu Cu Cu Si Cu Cu Si Si Cu Cu Si Cu Cu Cu Cu Cu Cu Cu Cu Cu Cu Cu Si Cu Cu Si Si Cu Cu Si Cu Cu Cu Cu Cu Cu Cu Cu Pr H H Pr H H Pr H H Pr H H Pr H H Pr H H Pr H H Pr H H Pr H H Pr H H Pr H H Pr H H Pr H H Pr H H Pr H H Pr H H Pr H H Pr H H Pr H H Pr H H Pr H H Pr H H Pr H H Pr H H Pr H H Pr H H Pr H H Pr H H Pr H H Pr H H Pr H H Pr H H Pr H H Pr H H Pr H H Pr H H", "substrate_atoms": 152, "positions_from_the_learned_potential_A": [[-0.66, 4.23, 7.08], [-7.58, 11.17, 7.1], [-5.22, 13.85, 7.19], [-5.84, 9.53, 7.26], [4.12, 7.81, 7.35], [1.67, 4.99, 7.55], [1.16, 2.66, 7.76], [-0.24, 6.53, 7.75], [-8.04, 8.97, 8.11], [-5.56, 11.68, 8.4], [3.82, 5.54, 8.28], [-3.81, 9.97, 8.49], [1.99, 7.31, 8.42], [-10.29, 8.19, 8.56], [0.06, 4.54, 9.33], [-8.26, 11.21, 9.41], [-2.07, 5.92, 9.61], [-5.99, 9.6, 9.68], [4.16, 7.44, 9.79], [0.08, 6.93, 10.1], [0.67, 2.36, 10.27], [2.24, 5.62, 10.29], [-4.43, 11.39, 10.61], [-6.6, 12.48, 10.69], [-8.23, 9.24, 10.91], [-10.35, 7.84, 11.13], [-6.2, 7.82, 11.2], [-4.08, 9.2, 11.53], [0.37, 4.57, 11.73], [2.52, 3.59, 11.8], [-1.87, 5.59, 12.05], [-6.22, 10.29, 12.02], [4.23, 6.85, 12.19], [0.08, 7.44, 12.53], [0.89, 1.85, 12.69], [2.08, 5.87, 12.86], [-4.09, 11.25, 13.03], [-6.86, 12.34, 13.19], [-6.03, 8.23, 13.53], [-2.08, 7.34, 13.71], [-7.95, 9.88, 13.72], [-0.24, 5.53, 13.95], [1.45, 3.82, 14.06], [-3.8, 9.02, 14.21], [3.93, 6.57, 14.54], [-5.76, 10.5, 14.57], [-5.17, 12.93, 14.9], [0.07, 7.75, 15.02], [-9.93, 9.45, 15.09], [1.73, 5.93, 15.4], [-0.61, 3.48, 15.38], [-7.35, 12.15, 15.68], [-5.4, 8.41, 15.94], [-5.42, 15.2, 16.07], [-7.5, 9.74, 16.11], [-0.55, 5.8, 16.36], [1.57, 3.43, 16.52], [-5.47, 10.79, 17.0], [3.54, 6.42, 16.98], [-0.48, 1.78, 17.14], [1.16, 7.53, 17.26], [-9.28, 8.68, 17.35], [-5.48, 13.14, 17.83], [-7.56, 11.89, 18.15], [-0.69, 3.97, 18.06], [1.45, 5.3, 18.05], [-5.18, 8.57, 18.46], [-5.62, 15.51, 18.45], [-7.36, 9.61, 18.61], [-0.8, 6.21, 18.74], [1.43, 2.9, 18.85], [-5.52, 11.07, 19.44], [3.68, 6.23, 19.34], [-0.7, 2.25, 19.9], [1.24, 7.19, 19.57], [5.05, 7.7, 20.71], [-3.43, 12.06, 7.08], [0.72, 11.17, 7.1], [-2.45, 6.02, 7.19], [2.46, 9.53, 7.26], [-4.19, 7.81, 7.35], [-6.64, 4.99, 7.55], [-1.61, 10.49, 7.76], [-8.54, 6.53, 7.75], [0.26, 8.97, 8.11], [-2.79, 3.85, 8.4], [-4.49, 5.54, 8.28], [-1.04, 2.14, 8.49], [-6.32, 7.31, 8.42], [-1.98, 8.19, 8.56], [-2.71, 12.37, 9.33], [0.04, 11.21, 9.41], [-4.84, 13.75, 9.61], [2.31, 9.6, 9.68], [-4.15, 7.44, 9.79], [-8.22, 6.93, 10.1], [-2.1, 10.19, 10.27], [-6.06, 5.62, 10.29], [-1.67, 3.56, 10.61], [-3.83, 4.65, 10.69], [0.08, 9.24, 10.91], [-2.04, 7.84, 11.13], [2.11, 7.82, 11.2], [-1.31, 1.37, 11.53], [-2.4, 12.4, 11.73], [-0.24, 11.42, 11.8], [-4.64, 13.42, 12.05], [-3.45, 2.46, 12.02], [-4.08, 6.85, 12.19], [-8.23, 7.44, 12.53], [-1.88, 9.68, 12.69], [-6.23, 5.87, 12.86], [-1.32, 3.41, 13.03], [-4.09, 4.51, 13.19], [2.28, 8.23, 13.53], [-4.85, 15.17, 13.71], [0.35, 9.88, 13.72], [-3.01, 13.36, 13.95], [-1.32, 11.65, 14.06], [-1.03, 1.19, 14.21], [-4.41, 6.56, 14.54], [-3.03, 2.64, 14.44], [-2.43, 5.09, 14.87], [-8.29, 7.69, 15.07], [-1.64, 9.45, 15.15], [-6.57, 5.96, 15.4], [-3.47, 11.2, 15.44], [-4.67, 4.32, 15.58], [2.85, 8.47, 15.89], [-2.79, 7.36, 16.07], [0.7, 9.8, 16.23], [-3.25, 13.5, 16.4], [-1.31, 11.3, 16.65], [-2.64, 3.02, 16.64], [-4.9, 6.33, 17.15], [-3.24, 9.53, 17.27], [-7.15, 7.48, 17.31], [-1.03, 8.47, 17.4], [-2.76, 5.25, 17.61], [-4.81, 3.97, 17.96], [-3.48, 11.78, 18.07], [-6.88, 5.24, 18.38], [3.12, 8.54, 18.39], [-2.96, 7.44, 18.49], [0.73, 9.53, 18.76], [-9.06, 6.59, 18.62], [0.11, 11.66, 20.25], [-2.8, 3.07, 18.96], [-4.86, 6.28, 19.6], [-1.64, 10.53, 19.06], [-6.97, 7.37, 19.7], [-0.95, 8.23, 20.04], [-0.46, 2.99, 31.07], [0.86, 4.94, 31.3], [3.74, 8.86, 31.32], [2.3, 8.86, 29.28], [-1.84, 2.99, 29.25], [0.91, 2.99, 29.25], [-0.46, 2.99, 27.23], [-10.13, 8.86, 27.24], [-1.88, 4.95, 27.24], [2.29, 8.89, 25.27], [-1.82, 3.0, 25.22], [0.92, 2.96, 25.26], [-0.45, 2.93, 23.25], [-10.14, 8.82, 23.31], [3.7, 8.83, 23.38], [2.36, 9.01, 21.39], [-1.66, 2.97, 21.22], [0.85, 2.84, 20.51], [-6.0, 6.9, 31.07], [-4.68, 8.86, 31.3], [-1.8, 12.77, 31.32], [-3.23, 12.78, 29.28], [-7.38, 6.91, 29.25], [-4.63, 6.91, 29.25], [-6.0, 6.91, 27.23], [-4.59, 4.95, 27.24], [-7.42, 8.86, 27.24], [-3.22, 12.77, 25.2], [-7.33, 6.89, 25.15], [-4.65, 6.9, 25.16], [-5.95, 6.85, 23.06], [-4.5, 4.98, 23.2], [-1.92, 12.79, 23.12], [-3.25, 12.79, 21.03], [-7.45, 6.95, 21.24], [-4.41, 6.8, 21.22], [-0.46, 6.9, 31.07], [0.86, 8.86, 31.3], [-1.8, 4.94, 31.32], [-3.23, 4.95, 29.28], [-1.84, 6.91, 29.25], [0.91, 6.91, 29.25], [-0.46, 6.91, 27.23], [0.95, 4.95, 27.24], [-1.88, 8.86, 27.24], [-3.2, 4.96, 25.2], [-1.82, 6.93, 25.18], [0.89, 6.92, 25.22], [-0.45, 7.01, 23.15], [0.87, 4.97, 23.24], [-1.78, 4.99, 23.21], [-2.74, 5.09, 20.98], [-1.79, 7.35, 21.27], [1.15, 6.96, 21.26], [-6.0, 10.82, 31.07], [-4.68, 12.77, 31.3], [-7.34, 8.86, 31.32], [-8.77, 8.86, 29.28], [-7.38, 10.82, 29.25], [-4.63, 10.82, 29.25], [-6.0, 10.82, 27.23], [-4.59, 8.86, 27.24], [-7.42, 12.78, 27.24], [-8.75, 8.84, 25.25], [-7.38, 10.82, 25.22], [-4.65, 10.82, 25.21], [-6.06, 10.82, 23.19], [-4.66, 8.87, 23.18], [-7.43, 8.8, 23.19], [-8.9, 8.83, 21.17], [-7.69, 10.76, 21.61], [-4.94, 11.02, 21.01], [-0.46, 10.82, 31.07], [-4.68, 4.94, 31.3], [-1.8, 8.86, 31.32], [-3.23, 8.86, 29.28], [-1.84, 10.82, 29.25], [0.91, 10.82, 29.25], [-0.46, 10.82, 27.23], [0.95, 8.86, 27.24], [-1.88, 12.78, 27.24], [-3.24, 8.87, 25.19], [-1.83, 10.82, 25.2], [0.89, 10.87, 25.2], [-0.46, 10.87, 23.15], [0.92, 8.94, 23.31], [-1.96, 8.96, 23.14], [-3.51, 9.01, 21.03], [-1.61, 10.94, 20.83], [-4.39, 3.32, 21.46], [-6.0, 14.73, 31.07], [-10.21, 8.86, 31.3], [-7.34, 12.77, 31.32], [2.3, 4.95, 29.28], [3.69, 6.91, 29.25], [-4.63, 14.74, 29.25], [-6.0, 14.74, 27.23], [-4.59, 12.78, 27.24], [3.65, 8.86, 27.24], [2.27, 4.94, 25.24], [3.62, 6.91, 25.33], [-4.59, 14.73, 25.29], [-6.04, 14.68, 23.4], [-4.61, 12.74, 23.17], [-7.49, 12.76, 23.18], [2.13, 4.78, 21.18], [3.76, 6.7, 21.15], [-4.73, 14.73, 21.46]], "relaxed_positions_A": [[-0.66, 4.23, 7.08], [-7.58, 11.17, 7.1], [-5.22, 13.85, 7.19], [-5.84, 9.53, 7.26], [4.12, 7.81, 7.35], [1.67, 4.99, 7.55], [1.16, 2.66, 7.76], [-0.24, 6.53, 7.75], [-8.04, 8.97, 8.11], [-5.56, 11.68, 8.4], [3.82, 5.54, 8.28], [-3.81, 9.97, 8.49], [1.99, 7.31, 8.42], [-10.29, 8.19, 8.56], [0.06, 4.54, 9.33], [-8.26, 11.21, 9.41], [-2.07, 5.92, 9.61], [-5.99, 9.6, 9.68], [4.16, 7.44, 9.79], [0.08, 6.93, 10.1], [0.67, 2.36, 10.27], [2.24, 5.62, 10.29], [-4.43, 11.39, 10.61], [-6.6, 12.48, 10.69], [-8.23, 9.24, 10.91], [-10.35, 7.84, 11.13], [-6.2, 7.82, 11.2], [-4.08, 9.2, 11.53], [0.37, 4.57, 11.73], [2.52, 3.59, 11.8], [-1.87, 5.59, 12.05], [-6.22, 10.29, 12.02], [4.23, 6.85, 12.19], [0.08, 7.44, 12.53], [0.89, 1.85, 12.69], [2.08, 5.87, 12.86], [-4.09, 11.25, 13.03], [-6.86, 12.34, 13.19], [-6.03, 8.23, 13.53], [-2.08, 7.34, 13.71], [-7.95, 9.88, 13.72], [-0.24, 5.53, 13.95], [1.45, 3.82, 14.06], [-3.8, 9.02, 14.21], [3.92, 6.57, 14.55], [-5.77, 10.5, 14.58], [-5.18, 12.93, 14.9], [0.06, 7.74, 15.04], [-9.92, 9.46, 15.12], [1.74, 5.93, 15.43], [-0.62, 3.45, 15.39], [-7.36, 12.16, 15.7], [-5.42, 8.43, 15.95], [-5.41, 15.21, 16.07], [-7.52, 9.76, 16.15], [-0.55, 5.76, 16.34], [1.55, 3.46, 16.56], [-5.48, 10.79, 17.03], [3.55, 6.42, 17.01], [-0.5, 1.79, 17.19], [1.12, 7.53, 17.28], [-9.3, 8.68, 17.39], [-5.47, 13.13, 17.87], [-7.55, 11.88, 18.17], [-0.69, 3.97, 18.07], [1.47, 5.31, 18.1], [-5.19, 8.55, 18.48], [-5.66, 15.5, 18.43], [-7.35, 9.6, 18.66], [-0.81, 6.24, 18.67], [1.45, 2.91, 18.9], [-5.5, 11.06, 19.48], [3.68, 6.19, 19.38], [-0.68, 2.22, 19.93], [1.23, 7.18, 19.62], [5.08, 7.67, 20.68], [-3.43, 12.06, 7.08], [0.72, 11.17, 7.1], [-2.45, 6.02, 7.19], [2.46, 9.53, 7.26], [-4.19, 7.81, 7.35], [-6.64, 4.99, 7.55], [-1.61, 10.49, 7.76], [-8.54, 6.53, 7.75], [0.26, 8.97, 8.11], [-2.79, 3.85, 8.4], [-4.49, 5.54, 8.28], [-1.04, 2.14, 8.49], [-6.32, 7.31, 8.42], [-1.98, 8.19, 8.56], [-2.71, 12.37, 9.33], [0.04, 11.21, 9.41], [-4.84, 13.75, 9.61], [2.31, 9.6, 9.68], [-4.15, 7.44, 9.79], [-8.22, 6.93, 10.1], [-2.1, 10.19, 10.27], [-6.06, 5.62, 10.29], [-1.67, 3.56, 10.61], [-3.83, 4.65, 10.69], [0.08, 9.24, 10.91], [-2.04, 7.84, 11.13], [2.11, 7.82, 11.2], [-1.31, 1.37, 11.53], [-2.4, 12.4, 11.73], [-0.24, 11.42, 11.8], [-4.64, 13.42, 12.05], [-3.45, 2.46, 12.02], [-4.08, 6.85, 12.19], [-8.23, 7.44, 12.53], [-1.88, 9.68, 12.69], [-6.23, 5.87, 12.86], [-1.32, 3.41, 13.03], [-4.09, 4.51, 13.19], [2.28, 8.23, 13.53], [-4.85, 15.17, 13.71], [0.35, 9.88, 13.72], [-3.01, 13.36, 13.95], [-1.32, 11.65, 14.06], [-1.03, 1.19, 14.21], [-4.41, 6.56, 14.55], [-3.03, 2.63, 14.45], [-2.43, 5.09, 14.88], [-8.29, 7.7, 15.07], [-1.64, 9.46, 15.17], [-6.59, 5.95, 15.41], [-3.47, 11.21, 15.47], [-4.69, 4.33, 15.6], [2.84, 8.47, 15.91], [-2.77, 7.36, 16.09], [0.68, 9.8, 16.24], [-3.28, 13.53, 16.41], [-1.31, 11.3, 16.68], [-2.66, 3.05, 16.66], [-4.91, 6.34, 17.16], [-3.26, 9.55, 17.31], [-7.16, 7.48, 17.33], [-1.06, 8.51, 17.45], [-2.78, 5.25, 17.66], [-4.81, 3.96, 17.97], [-3.47, 11.8, 18.1], [-6.89, 5.24, 18.39], [3.1, 8.52, 18.42], [-2.99, 7.45, 18.49], [0.75, 9.52, 18.79], [-9.06, 6.6, 18.64], [0.18, 11.61, 20.25], [-2.8, 3.07, 18.99], [-4.85, 6.25, 19.63], [-1.65, 10.53, 19.1], [-6.97, 7.34, 19.74], [-0.98, 8.21, 20.03], [-0.46, 3.0, 30.92], [0.86, 4.95, 31.15], [3.74, 8.87, 31.17], [2.31, 8.87, 29.13], [-1.84, 3.0, 29.1], [0.91, 3.0, 29.09], [-0.46, 3.0, 27.08], [-10.12, 8.88, 27.08], [-1.88, 4.96, 27.08], [2.29, 8.89, 25.18], [-1.83, 3.01, 25.14], [0.94, 2.99, 25.17], [-0.44, 2.93, 23.23], [-10.14, 8.83, 23.26], [3.73, 8.83, 23.33], [2.4, 8.99, 21.41], [-1.64, 2.97, 21.19], [0.85, 2.84, 20.56], [-6.0, 6.91, 30.92], [-4.67, 8.87, 31.15], [-1.8, 12.79, 31.17], [-3.23, 12.79, 29.13], [-7.38, 6.92, 29.1], [-4.63, 6.92, 29.09], [-6.0, 6.92, 27.08], [-4.59, 4.96, 27.08], [-7.42, 8.88, 27.08], [-3.22, 12.77, 25.11], [-7.34, 6.9, 25.08], [-4.62, 6.92, 25.1], [-5.95, 6.85, 23.07], [-4.5, 4.99, 23.13], [-1.88, 12.8, 23.05], [-3.26, 12.82, 21.1], [-7.47, 6.98, 21.28], [-4.4, 6.79, 21.21], [-0.46, 6.91, 30.92], [0.86, 8.87, 31.15], [-1.8, 4.95, 31.17], [-3.23, 4.96, 29.13], [-1.84, 6.92, 29.1], [0.91, 6.92, 29.09], [-0.46, 6.92, 27.08], [0.95, 4.96, 27.08], [-1.88, 8.88, 27.08], [-3.22, 4.97, 25.12], [-1.83, 6.94, 25.1], [0.91, 6.93, 25.15], [-0.43, 7.01, 23.14], [0.85, 4.96, 23.19], [-1.73, 5.0, 23.19], [-2.77, 5.07, 21.1], [-1.77, 7.34, 21.26], [1.19, 6.95, 21.27], [-6.0, 10.83, 30.92], [-4.67, 12.79, 31.15], [-7.34, 8.87, 31.17], [-8.77, 8.87, 29.13], [-7.38, 10.83, 29.1], [-4.63, 10.84, 29.09], [-6.0, 10.83, 27.08], [-4.59, 8.88, 27.08], [-7.42, 12.79, 27.08], [-8.74, 8.87, 25.15], [-7.39, 10.84, 25.14], [-4.63, 10.83, 25.13], [-6.06, 10.82, 23.17], [-4.67, 8.87, 23.1], [-7.4, 8.81, 23.14], [-8.88, 8.83, 21.22], [-7.68, 10.76, 21.6], [-4.88, 11.02, 21.02], [-0.46, 10.83, 30.92], [-4.67, 4.95, 31.15], [-1.8, 8.87, 31.17], [-3.23, 8.87, 29.13], [-1.84, 10.83, 29.1], [0.91, 10.84, 29.09], [-0.46, 10.83, 27.08], [0.95, 8.88, 27.08], [-1.88, 12.79, 27.08], [-3.25, 8.89, 25.11], [-1.85, 10.83, 25.13], [0.9, 10.86, 25.11], [-0.49, 10.87, 23.15], [0.9, 8.96, 23.21], [-1.92, 8.95, 23.11], [-3.51, 8.99, 21.05], [-1.6, 10.99, 20.82], [-4.38, 3.27, 21.49], [-6.0, 14.75, 30.92], [-10.21, 8.87, 31.15], [-7.34, 12.79, 31.17], [2.31, 4.96, 29.13], [3.69, 6.92, 29.1], [-4.63, 14.75, 29.09], [-6.0, 14.75, 27.08], [-4.59, 12.79, 27.08], [3.65, 8.88, 27.08], [2.28, 4.96, 25.15], [3.61, 6.92, 25.24], [-4.56, 14.74, 25.2], [-6.03, 14.7, 23.39], [-4.64, 12.76, 23.12], [-7.44, 12.78, 23.14], [2.13, 4.76, 21.25], [3.81, 6.64, 21.1], [-4.68, 14.75, 21.5]], "largest_force_eV_per_A": 0.028}, "notes_on_the_results": {"warnings": ["The joined cell has rearranged, moving an atom of Cu in Cu₁₅Si₄ by 2.2 Å, and another search could end elsewhere.", "The crystals have begun to react or mix, and the values include that. These atoms have lost at least half of their shortest bonds to their own crystal, and are bonded to the other: 1 Cu of Cu₁₅Si₄ (from Cu to H)."]}, "run_times": ["structure search with the learned potential PET-MAD and D3 (260 atoms): 686 s on 16 vCPUs (Intel Xeon).", "r²SCAN+rVV10 relaxation of a slab in our DFT code, 7 runs (108 to 260 atoms): 166 to 2,828 s each on 16 vCPUs (AMD EPYC, Intel Xeon).", "r²SCAN+rVV10 single point of a slab in our DFT code, 3 runs (260 atoms): 354 to 840 s each on 60 vCPUs (Intel Xeon).", "r²SCAN+rVV10 single point of a slab in our DFT code, 4 runs (108 to 152 atoms): 178 to 1,218 s each on 16 vCPUs (Intel Xeon)."]}